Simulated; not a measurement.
{"material": "amorphous In₄₁Sn₂₃Ga₁₉W₁₇ oxide", "nominal_atomic_percent": {"Ga": 6.62, "In": 14.29, "O": 65.16, "Sn": 8.01, "W": 5.92}, "how_its_cells_were_made": "The learned potential PET-MAD-S 1.6 cooled 6 melts of about 100 atoms (starting temperature 2900 to 4000 K) at 65 to 220 K/ps, with its pressure corrected to DFT's, to 45% of their starting temperature, and then to 300 K in a few ps. VASP, in r²SCAN+rVV10 without spin, then relaxed each glass's atoms and volume at 0 K. Springs kept the hot anions from pairing. So fast a quench leaves more disorder than a real glass has, and the composition may really crystallise or unmix.", "cell": "Number 4 of 6. One cell's values scatter about the glass's.", "atoms_in_the_cell": {"Ga": 6, "In": 14, "O": 64, "Sn": 8, "W": 6}, "structure": {"method": "A learned potential's quench, last relaxed in r²SCAN+rVV10 by our DFT code.", "cubic_cell_side_angstrom": 10.855, "positions_angstrom": {"Ga": [[2.1, 9.3, 5.81], [10.23, 3.05, 2.1], [5.98, 0.99, 7.9], [9.71, 9.05, 5.21], [4.03, 6.12, 1.72], [8.14, 0.43, 0.76]], "In": [[1.33, 0.06, 8.57], [6.81, 3.63, 1.49], [0.07, 4.5, 6.71], [1.14, 3.1, 9.41], [3.37, 3.11, 7.03], [6.51, 8.4, 10.76], [0.32, 5.57, 0.92], [4.02, 9.49, 3.05], [8.68, 3.12, 9.67], [7.35, 7.05, 6.69], [6.39, 9.84, 5.27], [8.69, 1.1, 3.69], [9.45, 8.84, 1.82], [4.49, 8.66, 7.93]], "O": [[2.54, 1.82, 8.46], [8.83, 7.29, 8.17], [2.45, 10.36, 10.44], [5.25, 1.07, 9.58], [1.25, 2.56, 1.78], [6.18, 7.19, 8.79], [3.29, 8.45, 4.76], [4.73, 9.32, 9.91], [9.96, 3.89, 0.42], [9.61, 7.95, 3.7], [10.17, 5.8, 5.34], [8.48, 3.05, 2.91], [4.8, 4.25, 1.47], [1.94, 0.19, 5.01], [5.8, 10.17, 7.26], [7.58, 2.1, 0.23], [0.03, 0.94, 7.02], [0.69, 7.37, 2.06], [10.19, 3.62, 8.42], [7.85, 7.77, 1.41], [5.97, 1.84, 2.52], [5.62, 6.85, 1.14], [2.17, 6.1, 4.85], [4.23, 4.88, 5.98], [4.71, 0.17, 4.42], [7.42, 2.17, 8.04], [8.8, 3.67, 5.77], [1.61, 7.65, 9.96], [7.57, 5.29, 2.44], [4.17, 5.99, 9.9], [1.47, 2.9, 5.81], [5.06, 10.47, 1.31], [6.78, 5.11, 7.46], [7.05, 1.05, 5.01], [0.06, 9.67, 0.65], [8.11, 8.92, 6.02], [6.23, 3.5, 4.62], [4.84, 3.91, 8.55], [3.46, 1.73, 0.65], [0.46, 6.45, 8.01], [0.39, 1.28, 10.07], [10.72, 9.34, 8.6], [3.4, 7.94, 1.72], [1.98, 4.46, 7.77], [5.17, 2.11, 6.51], [2.12, 10.29, 2.17], [9.88, 1.19, 1.6], [4.7, 6.3, 3.68], [2.68, 9.75, 7.46], [8.08, 10.44, 2.42], [5.98, 8.78, 3.53], [5.36, 7.61, 6.08], [10.0, 7.08, 10.67], [3.28, 7.03, 7.35], [10.59, 2.23, 4.04], [7.85, 9.97, 10.43], [0.56, 8.35, 5.51], [2.43, 5.2, 2.03], [10.06, 10.78, 4.75], [3.68, 2.62, 3.76], [7.48, 6.3, 4.73], [1.67, 4.84, 10.36], [6.97, 4.64, 10.26], [10.49, 4.98, 2.92]], "Sn": [[0.9, 0.66, 1.06], [6.7, 7.03, 2.9], [0.46, 6.79, 4.02], [3.11, 3.32, 1.93], [6.98, 3.33, 6.48], [1.8, 8.64, 0.85], [8.72, 4.81, 4.07], [2.37, 6.1, 8.89]], "W": [[0.61, 1.32, 5.38], [4.2, 0.2, 10.74], [10.35, 7.65, 8.99], [5.34, 1.91, 4.15], [3.91, 6.5, 5.34], [5.72, 5.32, 9.15]]}}, "density": {"method": "The volume that VASP's r²SCAN+rVV10 gave after the learned potential's quench.", "known_error": "It was 4% from the measured density (root mean square) in 45 oxide glasses and dense films.", "g_per_cm3": 6.63}, "thermal_conductivity": {"method": "Calculated by the harmonic theory of Allen and Feldman, in r²SCAN+rVV10 without spin, by our plane-wave PAW DFT code. That relaxed the cell's atoms again at its volume, to 0.003 eV/Å, and found its force constants by perturbation theory, at 500 eV and Γ. They were interpolated to 4×4×4 wavevectors, with the long-ranged forces of the Born charges. A mode's diffusivity sums its couplings to the others by the heat flux, and we gave that sum's delta function a Gaussian's standard deviation of 1.1 meV, which is four spacings of the lower half of the modes. The modes have Bose–Einstein statistics, and the structure is frozen at every temperature. Anharmonicity, the long free paths of sound waves, any electrons' heat and a film's interfaces are left out.", "known_error": "It usually reads low, and it failed its check on films. For about 55 bulk oxide glasses at room temperature, it gave a median 0.8 of the measured value, and 0.65 to 1.1 for eight in ten. About a quarter of those were measured as diffusivities, which we multiplied by our own heat capacities. For 19 oxide and nitride films the median was 0.8 too, but that range was 0.5 to 1.6, and it predicted the changes between one laboratory's films no better than assuming none. In–Zn and In–Ga–Zn oxides read 0.45 to 0.75, and no oxide of Hf or Zr could be checked. Other temperatures are nearly unchecked, and the cold values can be much lower still, as Si₃N₄'s was at 100 K.", "at_300_k_w_per_m_k": 0.689, "along_x_y_and_z_at_300_k_w_per_m_k": [0.669, 0.746, 0.65], "by_temperature_w_per_m_k": {"100 K": 0.386, "150 K": 0.504, "200 K": 0.587, "250 K": 0.646, "300 K": 0.689, "400 K": 0.742, "500 K": 0.773, "600 K": 0.791}}, "dielectric_response": {"method": "Perturbation theory in r²SCAN+rVV10 by our DFT code, on a shifted 2×2×2 mesh, with the ions' part from the harmonic modes at Γ. One soft mode can dominate that part in a cell.", "known_error": "These weren't themselves checked against measurements. In 356 oxide cells both constants were a median 2% above those of a method in VASP, whose static constant erred by about 25% against measured oxides. That one was 1.6 to 1.8 times too high for five of nine films with much La or Zr, and only 0.4 to 0.6 of the four highest measured constants, those of Nb₂O₅, SrTa₂O₆, LaLuO₃ and a bismuth borate.", "electronic_dielectric_constant": 4.17, "static_dielectric_constant": 16.0, "mean_born_charges_e": {"Ga": 3.08, "In": 3.47, "O": -2.08, "Sn": 4.15, "W": 5.51}}, "notes_on_the_results": {"remarks": ["1 of the 6 melts showed Bragg peaks at first, and ended amorphous only when cooled again, faster."]}, "run_times": ["r²SCAN+rVV10 relaxation, perturbation theory with a field and Allen–Feldman sums in our DFT code (98 atoms): 730 s on 16 vCPUs (AMD EPYC)."]}